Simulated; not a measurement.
{"formula": "Sr3TeS2", "space_group": "Immm", "property": "point defect", "of": {"defect": "N on S's site"}, "method": {"name": "r²SCAN+rVV10 supercell at one k-point, searched from several starting structures in PBEsol, corrected for its size, and set against HSE06's band edges", "program": "VASP 6.6.1, with our DFT code for the band edges and the permittivity, and pydefect 0.10.1 for the correction", "known_error": "Twenty-four acceptors' levels were 0.26 eV from measured ones on average, and mostly too deep; formation energies were 0.5 eV off for Schottky and Frenkel pairs, nearly all in halides, and a like calculation of neutral oxygen vacancies was 0.8 eV off."}, "notes": ["Charges from +1 to −1 were calculated, in a supercell of 48 atoms whose images lie 10.8 Å apart. There, at one mean-value k-point, away from Γ, VASP relaxed twelve defect structures with PBEsol, and then, with r²SCAN+rVV10, the best at each charge that the defect held. A relaxation stops, often at its first step in the second functional, once it is predicted to gain under 4 meV more in the first or 8 meV in the second, and that gain is counted. One that runs out of steps may have up to 50 meV left. The size correction (after Kumagai and Oba) uses a static permittivity of 10.6 to 14.2 by axis.", "The remaining notes are on the crystal's structure and ground state.", "The gap in r²SCAN+rVV10 is typically 20 to 30% too narrow, by our tests.", "With spin–orbit coupling a gap in r²SCAN+rVV10 is usually too narrow, so it needn't be nearer the real one than the gap without."], "caution": "Some of these results are doubtful; see the notes after them.", "values": {"host_band_gap_eV": 2.65, "stable_charges": [1, 0, -1], "transition_levels": [{"charges": "+1/0", "above_valence_band_eV": 0.19, "below_conduction_band_eV": 2.45}, {"charges": "0/-1", "above_valence_band_eV": 1.02, "below_conduction_band_eV": 1.62}], "formation_energy_with_fermi_level_at_valence_band_top_eV": {"+1": 1.63, "0": 1.82, "-1": 2.85}, "formation_energy_with_fermi_level_in_mid_gap_eV": 1.52, "growth_for_these_energies": {"favours_the_defect": "most", "chemical_potentials_from_elements_at_0_K_eV": {"N": -1.03, "S": -4.17}, "in_equilibrium_with": ["the phases into which the crystal would decompose, in its place", "N₂ gas at 1000 K and 1 bar", "solid SrS from the Materials Project", "solid SrTe from the Materials Project", "solid Sr₆N₂Te₃ (structure by analogy)"]}, "unpaired_electrons": {"+1": 2, "0": 1, "-1": 0}, "capture_of_a_carrier": {"charge_before": 0, "captures": "electron", "zero_phonon_line_eV": 1.62, "relaxation_energy_eV": 0.77, "mean_phonon_energy_meV": 16, "huang_rhys_factor": 47.4, "classical_barrier_to_nonradiative_capture_eV": 0.24, "emission_peak_if_radiative_eV": 0.86, "emission_width_at_300_K_eV": 0.48}}, "structure": {"cell": {"a": 4.384, "b": 6.296, "c": 13.246}, "sites": [["Sr", "2a", 0, 0, 0], ["Sr", "4i", 0, 0, 0.3176], ["Te", "2d", 0.5, 0, 0.5], ["S", "4j", 0.5, 0, 0.165]], "relaxed_in": "r²SCAN+rVV10", "starting_structure": "a calculated one from the Alexandria database"}, "ground_state": {"method": "r²SCAN+rVV10", "program": "our DFT code", "energy_above_hull_meV_per_atom": 55, "magnetic_order": "none"}, "notes_on_the_results": {"notes": ["Aligned by the mean electrostatic potential, HSE06's valence-band top lies 0.30 eV below r²SCAN+rVV10's, and its conduction-band bottom 0.19 eV above r²SCAN+rVV10's, whose gap is 2.16 eV with the supercell's settings. These values leave out spin–orbit coupling, which narrows the ground state's gap by 0.10 eV. Unless it is said below, a deep level stays put while those edges move, so its depth changes by that edge's shift.", "At a charge of −1, it has 6 Sr at 2.68 to 3.18 Å, where S had 6 Sr at 2.98 to 3.16 Å. At a charge of 0, with one unpaired electron and 88% of the atoms' spin on one N, it has 5 Sr at 2.48 to 3.26 Å, where S had 6 Sr at 2.98 to 3.16 Å (of which 1 Sr is now 3.75 Å away), and lies 0.4 Å off the site. At a charge of +1, with two unpaired electrons and 89% of the atoms' spin on one N, it has 4 Sr at 2.79 to 3.20 Å, where S had 6 Sr at 2.98 to 3.16 Å (of which 2 Sr are now 3.46 Å away).", "These energies put the crystal 55 meV per atom above its competing phases of other formulas, so it is taken as level with them, which narrows the chemical potentials' range or fixes them.", "At a charge of 0 the defect can capture an electron from the conduction-band bottom, which frees 1.62 eV. The atoms then move, by 8.1 amu^½ Å in mass-weighted distance, and give 0.77 eV to phonons, so the emission peaks at 0.86 eV. Of that relaxation, 0.22 eV is the correction for the cell's size, mostly for the ions' polarisation beyond it. The motion and its forces are only those within the cell. By the forces that set off that motion, the phonons' mean energy is 16 meV, and so the Huang–Rhys factor is 47. That makes the band 0.26 eV wide at half its height in the cold, and 0.48 eV at 300 K. The two states' parabolas cross 0.24 eV up, which is the classical barrier to capture without light. Any error in HSE06's gap passes into these energies. Stiff modes rule the phonons' mean energy, so the Huang–Rhys factor is a lower bound. In our tests in GaN, this method's emission peaks were 0.15 to 0.9 eV too low.", "N₂ is taken as no richer than at 1000 K and 1 bar, and all else is at 0 K. No growth is in equilibrium with so unstable a crystal. Its own atoms' chemical potentials are on average 0.06 eV higher than those that are used, and one element's may be many times that, which would shift the formation energies, but not the levels.", "The level (+1/0) lies inside r²SCAN's own valence band, and would leave the gap if it moved with that edge to HSE06's. Each charge's spin was chosen at a k-point that splits degenerate levels, and in PBEsol unless another came close there, so a higher one may be the true one. Only the nearest neighbours are listed, so longer bonds may be left out. HSE06 often makes so wide a gap too narrow, by a few tenths of an eV or, in the widest, by over 2 eV, so levels may lie further from one edge or both than is given, and one just inside the true gap may be missed. The edges' error also passes into the formation energies of charged states, and of those with a shallow or localised carrier."]}, "run_times": {"this_property": ["Our DFT code, r²SCAN single point, 2 runs (6 atoms): 6 s (48 k-points) and 10 s (192 k-points) on 4 vCPUs (AMD EPYC).", "Our DFT code, r²SCAN single point with band energies, 3 runs (6 atoms): from 8 s (48 k-points, bands at 24 k-points) to 13 s (48 k-points, bands at 78 k-points) on 4 vCPUs, summing to 31 s.", "Our DFT code, HSE06 single point with band energies (6 atoms, 48 k-points, bands at 2 k-points): 45 s on 16 vCPUs (Intel Xeon).", "Our DFT code, r²SCAN DFPT Γ-point phonons, permittivity and Born charges with their ground state (6 atoms, 72 k-points, further k-points of its own for the field's response): 37 s on 16 vCPUs (Intel Xeon).", "pydefect, finite-size charge corrections, 12 runs: 1 to 3 s each on 4 vCPUs (AMD EPYC), summing to 24 s.", "Its runs, timed or not, include those on the perfect crystal, and any on an element, but not those behind its hull of competing phases."]}}